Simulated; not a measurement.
{"formula": "Gd2NiRu3", "space_group": "R-3m", "property": "relaxed structure and formation energy", "method": {"name": "r²SCAN", "program": "dft", "known_error": "On alloys and other crystals with few anions or none in our tests, it missed measured formation enthalpies by 0.05 eV per atom and volumes by 1.5% on average. Its competing phases and elements may have used any of our builds. Put on one zero, their energies agreed within 0.13 meV per atom in nine of ten, but about one magnetic run in fifty ended in another state."}, "notes": ["A learned potential took the relaxation's first steps, and DFT finished it. No distortion of lower symmetry was looked for, except any that an order of spins or orbitals brings, so the crystal may be unstable against one.", "The hull is built from a list of measured and predicted phases of these elements, in the same method. Most of those were relaxed by a learned potential and then loosely by DFT, which in a few left the potential's cell as it was.", "In our tests the cohesive energies of 22 transition metals missed by 0.4 eV per atom on average, and a compound carries its elements' errors in proportion.", "The states at the Fermi level are averaged over about 0.1 eV.", "The formation energy is relative to ferromagnetic hcp Gd, ferromagnetic fcc Ni and hcp Ru.", "Our list of phases has no other structure of this formula, so none was compared.", "r²SCAN can give a metal moments that are too large, or that the real one lacks, and can choose the wrong order."], "values": {"formation_energy_eV_per_atom": -0.292, "energy_above_hull_meV_per_atom": 0, "cohesive_energy_eV_per_atom": 5.56, "band_gap_eV": 0.0, "states_at_fermi_level_per_eV_per_atom": 0.74, "unenhanced_sommerfeld_coefficient_mJ_per_K2_per_mol_of_atoms": 1.73, "density_g_per_cm3": 10.89, "volume_Å3_per_atom": 17.2, "magnetic_order": "ferromagnetic", "kind_of_order_is_decided_in_this_method": true, "net_moment_μB_per_formula_unit": 13.56, "dimensions_of_bonding": 3, "is_polar": false, "nearest_neighbours_Å": {"Ru–Ru": 2.61, "Ni–Ru": 2.65, "Gd–Ru": 3.07}, "neighbours": {"Gd": "9 Ru (6 at 3.07 and 3 at 3.14 Å), 3 Ni at 3.07 Å and 4 Gd (1 at 3.21 and 3 at 3.23 Å)", "Ni": "6 Ru at 2.65 Å and 6 Gd at 3.07 Å [icosahedron]", "Ru": "4 Ru at 2.61 Å, 2 Ni at 2.65 Å and 6 Gd (4 at 3.07 and 2 at 3.14 Å) [icosahedron]"}, "lowest_mixture_of_other_formulas": [{"formula": "Gd3Ni2Ru4", "space_group": "P-1", "share_of_atoms": 0.75, "formation_energy_eV_per_atom": -0.298, "structure_is_by_analogy": true}, {"formula": "GdRu2", "space_group": "P6_3/mmc", "share_of_atoms": 0.25, "formation_energy_eV_per_atom": -0.254, "structure_is_by_analogy": true}], "energy_above_that_mixture_meV_per_atom": -5}, "structure": {"cell": {"a": 5.229, "c": 13.07}, "sites": [["Gd", "6c", 0, 0, 0.377], ["Ni", "3a", 0, 0, 0], ["Ru", "9d", 0.5, 0, 0.5]], "relaxed_in": "r²SCAN", "before_relaxation": {"source": "a calculated one, made by putting other elements into a structure from the Materials Project or the Crystallography Open Database and relaxing it with the learned potential PET-OMat", "space_group": "R-3m", "cell": {"a": 5.256, "c": 13.106}, "sites": [["Gd", "6c", 0, 0, 0.3761], ["Ni", "3a", 0, 0, 0], ["Ru", "9d", 0.5, 0, 0.5]]}}, "notes_on_the_results": {"notes": ["The relaxed crystal is itself among the listed phases, one built by analogy with a form of Ce₂NiRu₃."]}, "run_times": {"relaxation_and_ground_state": ["The learned potential PET-OMat, first guess at the structure, which DFT may not use (6 atoms): 23 s on 4 vCPUs (Intel Xeon).", "r²SCAN single point (6 atoms, 108 k-points, spin-polarised): 14 s on 4 vCPUs (Intel Xeon 6975P-C).", "r²SCAN relaxation (6 atoms, 7×7×7 k-mesh, spin-polarised, 4 steps): 53 s on 4 vCPUs (AMD EPYC 7R43).", "r²SCAN single point, 14 runs (spin-polarised): from 7 s (6 atoms, 7×7×7 k-mesh, light settings) to 67 s (12 atoms, 512 k-points) on 4 vCPUs, summing to 7.3 min.", "r²SCAN single point with band energies (6 atoms, 1,024 k-points, bands at 209 k-points, spin-polarised): 44 s on 4 vCPUs (AMD EPYC).", "Together these used 38 vCPU-minutes."]}}